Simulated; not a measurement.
{"formula": "C4H4N2NiO10V4", "space_group": "Cmcm", "property": "effective masses", "method": {"name": "r²SCAN+rVV10 without spin–orbit coupling or phonons, as the bare bands' conductivity masses, averaged over each edge's carriers at 300 K", "program": "The DFT code and BoltzTraP2 26.3.1"}, "notes": ["A carrier's mass is the harmonic mean over directions.", "The distance to the next band is the least at one k-point, among the states within 0.1 eV of the edge.", "A density-of-states mass is that of one band with both spins which would hold as many carriers.", "The moments are held in their order, which a real crystal may have lost at 300 K. Another order, even of nearly the same energy, can halve or double a heavy mass.", "Values are capped at 50 mₑ. A heavier mass is only rough, and the interpolation's noise can make it far too light.", "Coordinates of k are in the reciprocal axes of the conventional cell.", "The remaining notes are on the crystal's structure and ground state.", "Without a U, the gap in r²SCAN+rVV10 of a compound with moments on an open d shell can be several times too narrow.", "r²SCAN+rVV10 can choose the wrong magnetic order, or give one to a crystal that really has none."], "caution": "Some of these results are doubtful; see the notes after them.", "values": {"electron_mass_mₑ": 4.5, "electron_masses_by_direction_mₑ": {"along b": 2.3, "along c": 4.3, "along a": "over 50"}, "electron_density_of_states_mass_mₑ": 5.0, "effective_density_of_conduction_states_at_300_K_per_cm3": 2.8e+20, "conduction_bottom_at": "near k = (0, 0.5, 0)", "distance_to_the_next_conduction_band_of_its_spin_eV": 0.0, "distance_to_the_conduction_bottom_of_the_other_spin_eV": 0.18, "hole_mass_mₑ": 4.5, "hole_masses_by_direction_mₑ": {"along b": 2.7, "along c": 4.0, "along a": 24}, "hole_density_of_states_mass_mₑ": 7.0, "effective_density_of_valence_states_at_300_K_per_cm3": 4.7e+20, "valence_top_at": "zone-boundary point k = (1, 0, 0.5)", "distance_to_the_next_valence_band_of_its_spin_eV": 0.0, "distance_to_the_valence_top_of_the_other_spin_eV": 1.76}, "structure": {"cell": {"a": 14.051, "b": 6.81, "c": 11.488}, "sites": [["Ni", "4c", 0, 0.1926, 0.25], ["V", "16h", 0.2102, 0.1378, 0.1052], ["C", "8f", 0, 0.2062, 0.6503], ["C", "8f", 0, 0.4093, 0.651], ["O", "8g", 0.245, 0.6154, 0.25], ["O", "16h", 0.0981, 0.1928, 0.1242], ["O", "16h", 0.2208, 0.1322, 0.5693], ["N", "4c", 0, 0.4901, 0.25], ["N", "4c", 0, 0.8942, 0.25], ["H", "8f", 0, 0.1246, 0.5695], ["H", "8f", 0, 0.4957, 0.5727]], "relaxed_in": "r²SCAN+rVV10", "starting_structure": "a measured one from the Crystallography Open Database"}, "ground_state": {"method": "r²SCAN+rVV10", "program": "dft", "energy_above_hull_meV_per_atom": 118, "magnetic_order": "ferromagnetic"}, "notes_on_the_results": {"notes": ["Electrons, whose edge lies at a point near k = (0, 0.5, 0): 2.32 mₑ along b, 4.35 along c and 220 along a, with a harmonic mean of 4.51. Their density-of-states mass, that of one band with both spins which would hold as many carriers as all their valleys do, is 4.97 mₑ. At the edge's own wavevector, the next band of its spin lies 0.02 eV higher. Among the states within 0.1 eV of the edge, that vertical distance falls to zero. The other spin's edge lies about 0.18 eV higher.", "Two bands of one spin meet at the valence top, to within 5 meV.", "HSE06 puts the conduction bottom near k = (1, 0.33, 0), so the electrons' masses may differ from these.", "HSE06 puts the valence top near k = (0, 0, 0.38), so the holes' masses may differ from these.", "The gap of these bands, 0.79 eV, is well under HSE06's, 1.63, but HSE06 can overstate the gaps of such compounds, so either may be the nearer."], "on_the_method": {"known_error": "We have no test on magnets or on bands as narrow as its electrons' and holes', whose masses depend strongly on the functional, and whose real carriers often hop as small polarons."}}, "run_times": {"this_property": ["r²SCAN+rVV10 single point with band energies, 8 runs (50 atoms, 96 k-points, spin-polarised): from 51 s (bands at 2 k-points) to 2.5 min (bands at 160 k-points) on 16 vCPUs (AMD EPYC), summing to 15 min.", "BoltzTraP2, band interpolation and Boltzmann transport (50 atoms, 14 bands, 293 irreducible k-points): 4 s on 4 vCPUs (AMD EPYC).", "Together these used 4.0 vCPU-hours."]}}